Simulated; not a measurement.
{"formula": "Ta3PdAu", "space_group": "I4mm", "property": "optical response and colour of a metal", "method": {"name": "r²SCAN", "program": "dft", "known_error": "In our tests on 21 metals, its reflectance near 633 nm missed the measured one by 4 percentage points in the median, but by 19 to 28 in copper, TiN and AuAl₂, and in an earlier test by 38 in VN."}, "notes": ["The spectrum is that of independent particles, without local fields or spin–orbit coupling. The free electrons' damping isn't calculated, but taken as 0.1 eV. The transitions between bands are smeared by 0.1 eV, and their lifetimes, which would smooth peaks and dips, are left out.", "A reflectance is a flat surface's at normal incidence, and the colour is that of its mirror reflection in daylight. They and ε are means over polarisations. The film is free-standing and has that mean ε, and the sunlight is AM1.5G. The sphere is far smaller than the wavelength, and a value for a range is a mean over photon energy. The dip is the lowest clear local minimum from 390 to 750 nm, and its place is only rough.", "r²SCAN puts the filled d bands of Au too high, so any transitions from them begin too low, in a true metal by some tenths of an eV.", "The lowest plasmon is taken as the first energy at which ε₁ rises through zero with an ε₂ under 2, or under 5 if that zero is sharp. The strongest peak of energy loss can lie far higher. Over 8 eV ε₁ often grazes zero, so the plasmon can be many eV wide, and another zero could have counted. Its energy hasn't been tested against measurement."], "values": {"unscreened_plasma_energy_of_free_electrons_eV": 4.31, "least_unscreened_plasma_energy_over_polarisations_eV": 2.59, "polarisation_of_plasmon_and_onset": "across c", "lowest_plasmon_eV": 15.91, "interband_onset_eV": null, "reflectance_percent": {"450 nm": 51, "550 nm": 51, "633 nm": 52, "650 nm": 53}, "permittivity_at_633_nm": {"ε1": 5.8, "ε2": 21}, "dip_in_reflectance": {"wavelength_nm": 500, "reflectance_percent": 50}, "interband_ε2": {"0.5 eV": 74, "0.75 eV": 38, "1 eV": 33, "1.25 eV": 24, "1.5 eV": 20, "2 eV": 20, "3 eV": 20, "5 eV": 12}, "colour_CIELAB": {"L*": 77, "a*": 1, "b*": -1, "C*": 1}, "sunlight_absorbed_by_an_opaque_piece_percent": 43, "daylight_through_a_10_nm_film_percent": 21, "width_of_hyperbolic_range_eV": 0.0, "absorption_of_a_small_sphere_in_water_um2_per_um3": {"400 to 700 nm": 11, "700 to 1350 nm": 5.1}, "mean_interband_ε2_from_800_to_2500_nm": 34}, "structure": {"cell": {"a": 3.338, "c": 15.355}, "sites": [["Ta", "2a", 0, 0, 0], ["Ta", "2a", 0, 0, 0.2081], ["Ta", "2a", 0, 0, 0.6021], ["Pd", "2a", 0, 0, 0.7993], ["Au", "2a", 0, 0, 0.4008]], "relaxed_in": "r²SCAN", "starting_structure": "a guess, made by putting other elements into another crystal's structure, and relaxing or resizing it with learned potentials"}, "ground_state": {"method": "r²SCAN", "program": "dft", "energy_above_hull_meV_per_atom": 0, "magnetic_order": "none"}, "notes_on_the_results": {"notes": ["The free electrons' plasma energy is 4.31 eV (5.0 across c and 2.6 along c). The plasmon is given for light polarised across c, where the crystal conducts best. That polarisation's ε₁ first rises through zero at 1.65 eV, but with an ε₂ of 22 that is too damped to count as a plasmon. The lowest zero that is sharp, or has little loss, is the plasmon at 15.91 eV.", "For light polarised across c, the ε₂ of the transitions between bands is already over 1 at 0.3 eV, the lowest energy that is looked at, so no onset is given. A clear window, in which it stays under 1 just above the plasmon, is looked for only where the plasmon lies under 5 eV.", "The absorption of a small sphere of it in water has no strong, clear peak between 0.5 and 5 eV, but rises to 48 μm² per μm³ by 5 eV. The sphere's plasmon needs ε₁ near −3.5 and a small ε₂.", "From 4.22 eV to 4.98 eV, ε₁ is negative for one polarisation and positive for another, and that is the widest of several such stretches. But to count as hyperbolic it has to be larger in size than ε₂ in both, and no such range is 0.05 eV wide. Within that stretch it comes nearest at 4.76 eV, where ε is −2.9 + 10i across c and 2.2 + 14i along c."]}, "run_times": {"this_property": ["r²SCAN single point with independent-particle optics (5 atoms, 675 k-points, 46 empty bands): 5.3 min on 4 vCPUs (AMD EPYC)."]}}